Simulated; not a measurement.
{"subject": "A step of wet etching: the Si–N bond of Si(NH₂)₃–NHSi(OH)₃, attacked in water by HF with H₃O⁺, with 3 further water molecules", "context": "The cluster is a free molecule that stands for one site of silicon nitride, with no lattice to hold it. The etchant is met in acidified HF. Clusters and etchants are crossed systematically, so this needn't be a workable etch, and one step's rate isn't a film's etch rate.", "cluster_smiles": "N[Si:1](N)(N)[NH:2][Si](O)(O)O", "etchant_smiles": "[FH:3].[OH3+]", "numbered_atoms": "1 is the centre, 2 leaves it, and 3 or an atom like it attacks. Protons on N, O, S and halogens are free to move, so the names are of the starting forms.", "total_charge": 1, "method": {"search": "A learned potential (OrbMol-v2), with a correction for the solvent that we fitted to DFT, searched at random for the complexes, intermediates and saddles, with protons passing directly or by way of the other molecules. It kept only paths on which the named etchant breaks the named bond, though a water may bind the centre too, and which leave the cluster's other bonds whole. So an attack by another of the molecules, on another bond or on a capping group may be faster. Most of that search ran on a quicker network that we taught to copy the potential, which then refined the lowest. All structures are closed shells, so no path by way of radicals, or of the solid's own electrons and holes, was searched.", "structures_and_vibrations": "B3LYP-D4 in PySCF, in a C-PCM continuum of water with SMD's radii (but at least 2 Å for metals), then converged the lowest candidates, followed each saddle downhill to both its ends by relaxations in short steps, and gave the vibrations, by differences of its forces. Its basis is def2-SVP on H to F, and def2-TZVP on heavier atoms without the main groups' f functions, with diffuse functions on N, chalcogens and halogens. Every structure, vibration and energy here is from DFT or beyond. ", "energies": "Final energies are single points by PySCF, in the def2-TZVPD basis with density fitting, in SMD's continuum of water at 25 °C, with SMD18's radii for Br and I and at least 2 Å for each metal. Elements past Kr have def2's scalar-relativistic core potentials, and there is no other relativity, no spin–orbit coupling and no counterpoise correction. The second continuum is C-PCM, with 1.2 times the van der Waals radii (1.32 Å for H, and at least 2.4 Å for metals) and no surface tensions. The values in a vacuum are on the same structures. There most ions with two or more negative charges don't bind their last electrons, which only the basis holds in. CCSD(T) is a composite estimate of its basis limit in a vacuum, with ωB97M-V's solvation energy added: Hartree–Fock in quadruple zeta, MP2's correlation extrapolated from triple and quadruple zeta (both by PySCF), and Psi4's DLPNO-CCSD(T) less its local MP2 in triple zeta, with its normal cut-offs, but for a tight one on pairs and looser ones on triples. The bases are jun-cc-pV(n+d)Z for H, B to F and Al to Cl, cc-pwCVnZ for the d block, and aug-cc-pwCVnZ less its highest diffuse shell for the heavier p block, with core potentials from Cu on. The d block's outer cores and the heavier p block's d shells are correlated, and other cores are frozen. On 14 small reactions of ours, the local approximation was 0.014 eV (0.6% of their mean size) from canonical CCSD(T) on average, and at most 0.04 eV (3%), and bound every complex a little too weakly.", "charges_and_bond_orders": "Charges, Wiberg's bond orders (both in intrinsic atomic orbitals) and frontier levels are ωB97M-V's in SMD. Atoms are numbered by their lines in that point's own structure, and angles are in degrees.", "free_energies": "A free energy adds to each method's energy the zero-point and thermal terms of a rigid rotor and harmonic oscillator, with Grimme's free-rotor entropy for soft modes, at 1 mol/L. Each state is the lowest arrangement that was found for it, with no symmetry number or entropy of conformers, so values are for one bond. Changes of conformer and of hydrogen bonds, the moves of protons away from an intermediate's centre or within the reactants' and products' complexes, and a metal's uptake of water are all taken to be fast.", "barriers_and_rates": "The barrier is the largest rise in free energy along the path, from the separate reactants, their complex, or any intermediate that is reached before that rise's top. B3LYP-D4, with estimated thermal terms, judges which minima off the path are so reached. But where such a minimum seemed deep enough to raise the barrier, and its way in lay within about 30 kJ/mol of that top, ωB97M-V at 25 °C settles it for all methods. Every method's barrier is along the path that is lowest by ωB97M-V, which needn't be its own lowest. Rates are Eyring's, with no tunnelling or recrossing. The continuum is that of pure water at 25 °C at every temperature, which is a rough stand-in for a hot or concentrated bath, and its own entropy is counted in the energy. Bringing molecules together costs a gas's entropy here, so a barrier from the separate reactants probably grows too fast with temperature, by roughly 15 kJ/mol in 100 K, and these rates give no reliable activation energy."}, "known_errors": "These calculations missed their check against measurements, in every method. On 31 measured rates of molecules in water, ωB97M-V's barriers are 13 kJ/mol (17%) off on average, which is over a hundredfold in rate. It orders 49 of 53 clearly different pairs of molecules' rates rightly, but its differences are about as far off as the measured ones are large. Against 19 etch rates of Si, Ge and their compounds, each taken as one site's barrier, it's 27 kJ/mol (30%) off, and orders only 16 of 21 clear pairs rightly, so it doesn't predict selectivities. Its 22 activation energies are 30 kJ/mol (51%) too low on average. No molecule tested an oxidation, fluoride's attack on Si, or any bond of Si or Ge but Si–O, and nothing tested HfO₂, ZrO₂, a low-k film or any III–V compound but AlN. For Si–N bonds, ωB97M-V's barriers are 38 kJ/mol (40%) too low on average against six etch rates of silicon nitride, and they wrongly make it faster than silica in dilute HF. In our own tests, three new searches in place of the one, with an earlier and less thorough way of following them up, moved 102 barriers by 4 kJ/mol (6%) on average, 13 of them by over 10, and by at most 26. Converging and vibrating the structures again in a triple-zeta basis on every atom moved 21 smaller cases' barriers by 1.2 kJ/mol (1.4%) on average, and by at most 4. The forces leave out the grid's response. Adding it, on a finer grid, moved 34 structures' free energies by 0.3 kJ/mol on average (0.4% of a typical barrier), and by at most 3.", "separate_reactants": {"about": "The zero of every level is the cluster alone at 1 mol/L, and the etchant together with its waters at 1 mol/L, each in the continuum. That leaves out the coming together of HF and H₃O⁺ from a dilute bath, whose free energy is +21 kJ/mol by ωB97M-V at 1 mol/L, from three waters round each.", "cluster": {"centre": "Si2", "centre's_charge": 1.75, "centre's_neighbours": [{"atoms": "Si2–N5", "group": "NH(Si), which leaves", "length_ang": 1.739, "bond_order": 0.74, "charge": -1.22, "hydrogen_bonds_accepted": 0}, {"atoms": "Si2–N1", "group": "NH₂", "length_ang": 1.746, "bond_order": 0.73, "charge": -1.02, "hydrogen_bonds_accepted": 1, "angle_from_the_leaving_atom": 103}, {"atoms": "Si2–N3", "group": "NH₂", "length_ang": 1.714, "bond_order": 0.82, "charge": -1.06, "hydrogen_bonds_accepted": 0, "angle_from_the_leaving_atom": 120}, {"atoms": "Si2–N4", "group": "NH₂", "length_ang": 1.711, "bond_order": 0.84, "charge": -1.05, "hydrogen_bonds_accepted": 0, "angle_from_the_leaving_atom": 105}], "highest_filled_eV": -9.417, "lowest_empty_eV": 0.609}, "etchant_with_its_waters": {"molecules": "HF + H₃O⁺ + 3 H₂O", "highest_filled_eV": -12.274, "imaginary_modes_counted_as_real_per_cm": ["30i"]}}, "mechanism": "associative: the centre takes a new group, and the bond breaks afterwards", "lowest_path_found": [{"point": "the reactants' complex", "molecules": "Si₂H₁₂N₄O₃²⁺ + F⁻ + 4 H₂O", "free_energy_at_25_C_kJ_per_mol": {"ωB97M-V": -43.9, "PBE0-D3(BJ)": -50.4, "r²SCAN-D4": -49.6, "LC-ωPBE-D3(BJ)": -48.3, "ωB97M-V in C-PCM": -50.4}, "energy_without_thermal_terms_by_ωB97M-V_kJ_per_mol": -117.5, "centre": "Si2", "centre's_charge": 1.82, "centre's_neighbours": [{"atoms": "Si2–N5", "group": "NH(Si), which leaves", "length_ang": 1.681, "bond_order": 0.9, "charge": -1.2, "hydrogen_bonds_accepted": 0}, {"atoms": "Si2–N1", "group": "NH₃", "length_ang": 1.815, "bond_order": 0.59, "charge": -0.82, "hydrogen_bonds_accepted": 0, "angle_from_the_leaving_atom": 113}, {"atoms": "Si2–N3", "group": "NH₃", "length_ang": 1.814, "bond_order": 0.59, "charge": -0.82, "hydrogen_bonds_accepted": 0, "angle_from_the_leaving_atom": 107}, {"atoms": "Si2–N4", "group": "NH₂", "length_ang": 1.668, "bond_order": 0.95, "charge": -1.03, "hydrogen_bonds_accepted": 0, "angle_from_the_leaving_atom": 115}]}, {"point": "saddle 1", "what": "Between the two ends of its descents, Si2–F10 forms.", "unstable_mode_per_cm": "120i", "that_mode_mostly_changes": ["Si2–F10"], "free_energy_at_25_C_kJ_per_mol": {"ωB97M-V": -27.7, "PBE0-D3(BJ)": -24.4, "r²SCAN-D4": -28.9, "LC-ωPBE-D3(BJ)": -29.5, "ωB97M-V in C-PCM": -32.6}, "energy_without_thermal_terms_by_ωB97M-V_kJ_per_mol": -106.2, "centre": "Si2", "centre's_charge": 1.8, "centre's_neighbours": [{"atoms": "Si2–N5", "group": "NH(Si), which leaves", "length_ang": 1.686, "bond_order": 0.85, "charge": -1.21, "hydrogen_bonds_accepted": 0}, {"atoms": "Si2–N1", "group": "NH₃", "length_ang": 1.829, "bond_order": 0.58, "charge": -0.79, "hydrogen_bonds_accepted": 0, "angle_from_the_leaving_atom": 109}, {"atoms": "Si2–N3", "group": "NH₂", "length_ang": 1.666, "bond_order": 0.95, "charge": -1.01, "hydrogen_bonds_accepted": 0, "angle_from_the_leaving_atom": 126}, {"atoms": "Si2–N4", "group": "NH₃", "length_ang": 1.838, "bond_order": 0.57, "charge": -0.8, "hydrogen_bonds_accepted": 0, "angle_from_the_leaving_atom": 104}, {"atoms": "Si2–F10", "group": "F", "length_ang": 2.588, "bond_order": 0.1, "charge": -0.69, "hydrogen_bonds_accepted": 2, "angle_from_the_leaving_atom": 87}]}, {"point": "intermediate 1", "what": "an adduct", "molecules": "Si₂H₁₂N₄O₃F⁺ + 4 H₂O", "free_energy_at_25_C_kJ_per_mol": {"ωB97M-V": -125.1, "PBE0-D3(BJ)": -119.0, "r²SCAN-D4": -121.1, "LC-ωPBE-D3(BJ)": -121.2, "ωB97M-V in C-PCM": -137.0}, "energy_without_thermal_terms_by_ωB97M-V_kJ_per_mol": -216.9, "centre": "Si2", "centre's_charge": 1.8, "centre's_neighbours": [{"atoms": "Si2–N5", "group": "NH(Si), which leaves", "length_ang": 1.725, "bond_order": 0.78, "charge": -1.21, "hydrogen_bonds_accepted": 0}, {"atoms": "Si2–N1", "group": "NH₂", "length_ang": 1.734, "bond_order": 0.78, "charge": -1.01, "hydrogen_bonds_accepted": 1, "angle_from_the_leaving_atom": 122}, {"atoms": "Si2–N3", "group": "NH₃", "length_ang": 1.947, "bond_order": 0.47, "charge": -0.77, "hydrogen_bonds_accepted": 0, "angle_from_the_leaving_atom": 93}, {"atoms": "Si2–N4", "group": "NH₃", "length_ang": 1.946, "bond_order": 0.47, "charge": -0.77, "hydrogen_bonds_accepted": 0, "angle_from_the_leaving_atom": 92}, {"atoms": "Si2–F10", "group": "F", "length_ang": 1.65, "bond_order": 0.57, "charge": -0.6, "hydrogen_bonds_accepted": 0, "angle_from_the_leaving_atom": 118}]}, {"point": "saddle 2", "what": "Between the two ends of its descents, Si2–O12 forms.", "unstable_mode_per_cm": "51i", "that_mode_mostly_changes": ["Si2–O12"], "free_energy_at_25_C_kJ_per_mol": {"ωB97M-V": -86.2, "PBE0-D3(BJ)": -74.7, "r²SCAN-D4": -79.3, "LC-ωPBE-D3(BJ)": -82.3, "ωB97M-V in C-PCM": -94.6}, "energy_without_thermal_terms_by_ωB97M-V_kJ_per_mol": -167.1, "centre": "Si2", "centre's_charge": 1.78, "centre's_neighbours": [{"atoms": "Si2–N5", "group": "NH(Si), which leaves", "length_ang": 1.758, "bond_order": 0.7, "charge": -1.21, "hydrogen_bonds_accepted": 0}, {"atoms": "Si2–N1", "group": "NH₂", "length_ang": 1.782, "bond_order": 0.7, "charge": -0.98, "hydrogen_bonds_accepted": 1, "angle_from_the_leaving_atom": 103}, {"atoms": "Si2–N3", "group": "NH₃", "length_ang": 1.926, "bond_order": 0.49, "charge": -0.76, "hydrogen_bonds_accepted": 0, "angle_from_the_leaving_atom": 97}, {"atoms": "Si2–N4", "group": "NH₃", "length_ang": 1.931, "bond_order": 0.49, "charge": -0.76, "hydrogen_bonds_accepted": 0, "angle_from_the_leaving_atom": 98}, {"atoms": "Si2–F10", "group": "F", "length_ang": 1.68, "bond_order": 0.54, "charge": -0.62, "hydrogen_bonds_accepted": 0, "angle_from_the_leaving_atom": 97}, {"atoms": "Si2–O12", "group": "OH₂", "length_ang": 2.383, "bond_order": 0.18, "charge": -0.74, "hydrogen_bonds_accepted": 0, "angle_from_the_leaving_atom": 173}]}, {"point": "intermediate 2", "what": "an adduct", "molecules": "Si₂H₁₄N₄O₄F⁺ + 3 H₂O", "free_energy_at_25_C_kJ_per_mol": {"ωB97M-V": -87.5, "PBE0-D3(BJ)": -76.1, "r²SCAN-D4": -83.9, "LC-ωPBE-D3(BJ)": -85.8, "ωB97M-V in C-PCM": -95.7}, "energy_without_thermal_terms_by_ωB97M-V_kJ_per_mol": -178.4, "centre": "Si2", "centre's_charge": 1.77, "centre's_neighbours": [{"atoms": "Si2–N5", "group": "NH(Si), which leaves", "length_ang": 1.782, "bond_order": 0.66, "charge": -1.22, "hydrogen_bonds_accepted": 0}, {"atoms": "Si2–N1", "group": "NH₃", "length_ang": 1.959, "bond_order": 0.46, "charge": -0.75, "hydrogen_bonds_accepted": 0, "angle_from_the_leaving_atom": 96}, {"atoms": "Si2–N3", "group": "NH₂", "length_ang": 1.79, "bond_order": 0.68, "charge": -1.0, "hydrogen_bonds_accepted": 1, "angle_from_the_leaving_atom": 97}, {"atoms": "Si2–N4", "group": "NH₃", "length_ang": 1.962, "bond_order": 0.45, "charge": -0.75, "hydrogen_bonds_accepted": 0, "angle_from_the_leaving_atom": 91}, {"atoms": "Si2–F10", "group": "F", "length_ang": 1.711, "bond_order": 0.5, "charge": -0.65, "hydrogen_bonds_accepted": 0, "angle_from_the_leaving_atom": 169}, {"atoms": "Si2–O12", "group": "OH₂", "length_ang": 1.975, "bond_order": 0.36, "charge": -0.7, "hydrogen_bonds_accepted": 0, "angle_from_the_leaving_atom": 85}]}, {"point": "saddle 3", "what": "Between the two ends of its descents, H16 moves from O8 to N1.", "unstable_mode_per_cm": "864i", "that_mode_mostly_changes": ["N1–H16", "O8–H16"], "free_energy_at_25_C_kJ_per_mol": {"ωB97M-V": -81.6, "PBE0-D3(BJ)": -78.2, "r²SCAN-D4": -86.3, "LC-ωPBE-D3(BJ)": -84.7, "ωB97M-V in C-PCM": -89.2}, "energy_without_thermal_terms_by_ωB97M-V_kJ_per_mol": -165.9, "centre": "Si2", "centre's_charge": 1.77, "centre's_neighbours": [{"atoms": "Si2–N5", "group": "NH(Si), which leaves", "length_ang": 1.782, "bond_order": 0.66, "charge": -1.23, "hydrogen_bonds_accepted": 0}, {"atoms": "Si2–N1", "group": "NH₂", "length_ang": 1.841, "bond_order": 0.61, "charge": -0.9, "hydrogen_bonds_accepted": 1, "angle_from_the_leaving_atom": 96}, {"atoms": "Si2–N3", "group": "NH₃", "length_ang": 1.939, "bond_order": 0.48, "charge": -0.76, "hydrogen_bonds_accepted": 0, "angle_from_the_leaving_atom": 92}, {"atoms": "Si2–N4", "group": "NH₃", "length_ang": 1.958, "bond_order": 0.46, "charge": -0.75, "hydrogen_bonds_accepted": 0, "angle_from_the_leaving_atom": 94}, {"atoms": "Si2–F10", "group": "F", "length_ang": 1.712, "bond_order": 0.5, "charge": -0.65, "hydrogen_bonds_accepted": 0, "angle_from_the_leaving_atom": 171}, {"atoms": "Si2–O12", "group": "OH₂", "length_ang": 1.915, "bond_order": 0.4, "charge": -0.7, "hydrogen_bonds_accepted": 0, "angle_from_the_leaving_atom": 87}], "other_changing_bonds": [{"atoms": "N1–H16", "length_ang": 1.347, "bond_order": 0.38}, {"atoms": "O8–H16", "length_ang": 1.172, "bond_order": 0.46}]}, {"point": "intermediate 3", "what": "an adduct", "molecules": "Si₂H₁₄N₄O₄F⁺ + 3 H₂O", "free_energy_at_25_C_kJ_per_mol": {"ωB97M-V": -100.1, "PBE0-D3(BJ)": -96.5, "r²SCAN-D4": -103.5, "LC-ωPBE-D3(BJ)": -105.8, "ωB97M-V in C-PCM": -102.6}, "energy_without_thermal_terms_by_ωB97M-V_kJ_per_mol": -192.4, "centre": "Si2", "centre's_charge": 1.78, "centre's_neighbours": [{"atoms": "Si2–N5", "group": "NH(Si), which leaves", "length_ang": 1.763, "bond_order": 0.7, "charge": -1.22, "hydrogen_bonds_accepted": 0}, {"atoms": "Si2–N1", "group": "NH₃", "length_ang": 1.913, "bond_order": 0.51, "charge": -0.77, "hydrogen_bonds_accepted": 0, "angle_from_the_leaving_atom": 95}, {"atoms": "Si2–N3", "group": "NH₃", "length_ang": 1.928, "bond_order": 0.49, "charge": -0.77, "hydrogen_bonds_accepted": 0, "angle_from_the_leaving_atom": 95}, {"atoms": "Si2–N4", "group": "NH₃", "length_ang": 1.946, "bond_order": 0.48, "charge": -0.76, "hydrogen_bonds_accepted": 0, "angle_from_the_leaving_atom": 92}, {"atoms": "Si2–F10", "group": "F", "length_ang": 1.7, "bond_order": 0.51, "charge": -0.64, "hydrogen_bonds_accepted": 0, "angle_from_the_leaving_atom": 175}, {"atoms": "Si2–O12", "group": "OH₂", "length_ang": 1.881, "bond_order": 0.42, "charge": -0.7, "hydrogen_bonds_accepted": 0, "angle_from_the_leaving_atom": 91}], "imaginary_modes_counted_as_real_per_cm": ["19i"]}, {"point": "saddle 4", "what": "Between the two ends of its descents, H28 moves from O13 to O8 and H30 moves from O12 to O13.", "unstable_mode_per_cm": "768i", "that_mode_mostly_changes": ["O13–H30", "O12–H30", "O8–H28", "O13–H28"], "free_energy_at_25_C_kJ_per_mol": {"ωB97M-V": -106.1, "PBE0-D3(BJ)": -104.3, "r²SCAN-D4": -115.8, "LC-ωPBE-D3(BJ)": -112.1, "ωB97M-V in C-PCM": -112.0}, "energy_without_thermal_terms_by_ωB97M-V_kJ_per_mol": -184.9, "note": "By ωB97M-V, with the thermal terms, it lies under a neighbouring minimum, and so is no barrier from that side.", "centre": "Si2", "centre's_charge": 1.78, "centre's_neighbours": [{"atoms": "Si2–N5", "group": "NH(Si), which leaves", "length_ang": 1.776, "bond_order": 0.68, "charge": -1.22, "hydrogen_bonds_accepted": 0}, {"atoms": "Si2–N1", "group": "NH₃", "length_ang": 1.936, "bond_order": 0.48, "charge": -0.76, "hydrogen_bonds_accepted": 0, "angle_from_the_leaving_atom": 94}, {"atoms": "Si2–N3", "group": "NH₃", "length_ang": 1.951, "bond_order": 0.47, "charge": -0.75, "hydrogen_bonds_accepted": 0, "angle_from_the_leaving_atom": 92}, {"atoms": "Si2–N4", "group": "NH₃", "length_ang": 1.96, "bond_order": 0.47, "charge": -0.76, "hydrogen_bonds_accepted": 0, "angle_from_the_leaving_atom": 91}, {"atoms": "Si2–F10", "group": "F", "length_ang": 1.709, "bond_order": 0.5, "charge": -0.65, "hydrogen_bonds_accepted": 0, "angle_from_the_leaving_atom": 176}, {"atoms": "Si2–O12", "group": "OH₂", "length_ang": 1.794, "bond_order": 0.51, "charge": -0.77, "hydrogen_bonds_accepted": 0, "angle_from_the_leaving_atom": 96}], "other_changing_bonds": [{"atoms": "O8–H28", "length_ang": 1.326, "bond_order": 0.32}, {"atoms": "O12–H30", "length_ang": 1.15, "bond_order": 0.47}, {"atoms": "O13–H28", "length_ang": 1.117, "bond_order": 0.52}, {"atoms": "O13–H30", "length_ang": 1.273, "bond_order": 0.37}], "other_imaginary_modes_counted_as_real_per_cm": ["32i"]}, {"point": "intermediate 4", "what": "an adduct", "molecules": "Si₂H₁₄N₄O₄F⁺ + 3 H₂O", "free_energy_at_25_C_kJ_per_mol": {"ωB97M-V": -162.5, "PBE0-D3(BJ)": -150.7, "r²SCAN-D4": -157.3, "LC-ωPBE-D3(BJ)": -160.3, "ωB97M-V in C-PCM": -175.0}, "energy_without_thermal_terms_by_ωB97M-V_kJ_per_mol": -258.1, "centre": "Si2", "centre's_charge": 1.78, "centre's_neighbours": [{"atoms": "Si2–N5", "group": "NH(Si), which leaves", "length_ang": 1.788, "bond_order": 0.65, "charge": -1.22, "hydrogen_bonds_accepted": 0}, {"atoms": "Si2–N1", "group": "NH₃", "length_ang": 1.969, "bond_order": 0.44, "charge": -0.76, "hydrogen_bonds_accepted": 0, "angle_from_the_leaving_atom": 92}, {"atoms": "Si2–N3", "group": "NH₃", "length_ang": 1.976, "bond_order": 0.46, "charge": -0.76, "hydrogen_bonds_accepted": 0, "angle_from_the_leaving_atom": 89}, {"atoms": "Si2–N4", "group": "NH₃", "length_ang": 1.948, "bond_order": 0.46, "charge": -0.75, "hydrogen_bonds_accepted": 0, "angle_from_the_leaving_atom": 94}, {"atoms": "Si2–F10", "group": "F", "length_ang": 1.72, "bond_order": 0.49, "charge": -0.65, "hydrogen_bonds_accepted": 0, "angle_from_the_leaving_atom": 175}, {"atoms": "Si2–O13", "group": "OH", "length_ang": 1.732, "bond_order": 0.6, "charge": -0.9, "hydrogen_bonds_accepted": 1, "angle_from_the_leaving_atom": 93}]}, {"point": "saddle 5", "what": "Between the two ends of its descents, H26 moves from O11 to N5.", "unstable_mode_per_cm": "418i", "that_mode_mostly_changes": ["O11–H26", "N5–H26"], "free_energy_at_25_C_kJ_per_mol": {"ωB97M-V": -119.1, "PBE0-D3(BJ)": -117.6, "r²SCAN-D4": -130.9, "LC-ωPBE-D3(BJ)": -126.5, "ωB97M-V in C-PCM": -124.0}, "energy_without_thermal_terms_by_ωB97M-V_kJ_per_mol": -210.6, "centre": "Si2", "centre's_charge": 1.79, "centre's_neighbours": [{"atoms": "Si2–N5", "group": "NH₂(Si), which leaves", "length_ang": 1.893, "bond_order": 0.54, "charge": -1.04, "hydrogen_bonds_accepted": 0}, {"atoms": "Si2–N1", "group": "NH₃", "length_ang": 1.95, "bond_order": 0.49, "charge": -0.76, "hydrogen_bonds_accepted": 0, "angle_from_the_leaving_atom": 89}, {"atoms": "Si2–N3", "group": "NH₃", "length_ang": 1.94, "bond_order": 0.48, "charge": -0.75, "hydrogen_bonds_accepted": 0, "angle_from_the_leaving_atom": 90}, {"atoms": "Si2–N4", "group": "NH₃", "length_ang": 1.952, "bond_order": 0.47, "charge": -0.76, "hydrogen_bonds_accepted": 0, "angle_from_the_leaving_atom": 91}, {"atoms": "Si2–F10", "group": "F", "length_ang": 1.694, "bond_order": 0.51, "charge": -0.64, "hydrogen_bonds_accepted": 0, "angle_from_the_leaving_atom": 175}, {"atoms": "Si2–O12", "group": "OH", "length_ang": 1.713, "bond_order": 0.62, "charge": -0.91, "hydrogen_bonds_accepted": 1, "angle_from_the_leaving_atom": 92}], "other_changing_bonds": [{"atoms": "N5–H26", "length_ang": 1.18, "bond_order": 0.55}, {"atoms": "O11–H26", "length_ang": 1.378, "bond_order": 0.3}]}, {"point": "intermediate 5", "what": "an adduct", "molecules": "Si₂H₁₄N₄O₄F⁺ + 3 H₂O", "free_energy_at_25_C_kJ_per_mol": {"ωB97M-V": -148.3, "PBE0-D3(BJ)": -142.8, "r²SCAN-D4": -152.8, "LC-ωPBE-D3(BJ)": -150.2, "ωB97M-V in C-PCM": -155.3}, "energy_without_thermal_terms_by_ωB97M-V_kJ_per_mol": -254.3, "centre": "Si2", "centre's_charge": 1.79, "centre's_neighbours": [{"atoms": "Si2–N5", "group": "NH₂(Si), which leaves", "length_ang": 1.946, "bond_order": 0.5, "charge": -0.96, "hydrogen_bonds_accepted": 0}, {"atoms": "Si2–N1", "group": "NH₃", "length_ang": 1.949, "bond_order": 0.47, "charge": -0.75, "hydrogen_bonds_accepted": 0, "angle_from_the_leaving_atom": 176}, {"atoms": "Si2–N3", "group": "NH₃", "length_ang": 1.942, "bond_order": 0.48, "charge": -0.76, "hydrogen_bonds_accepted": 0, "angle_from_the_leaving_atom": 92}, {"atoms": "Si2–N4", "group": "NH₃", "length_ang": 1.94, "bond_order": 0.48, "charge": -0.76, "hydrogen_bonds_accepted": 0, "angle_from_the_leaving_atom": 91}, {"atoms": "Si2–F10", "group": "F", "length_ang": 1.697, "bond_order": 0.51, "charge": -0.64, "hydrogen_bonds_accepted": 0, "angle_from_the_leaving_atom": 88}, {"atoms": "Si2–O13", "group": "OH", "length_ang": 1.686, "bond_order": 0.67, "charge": -0.97, "hydrogen_bonds_accepted": 0, "angle_from_the_leaving_atom": 95}]}, {"point": "saddle 6", "what": "Between the two ends of its descents, H23 moves from O13 to O8.", "unstable_mode_per_cm": "427i", "that_mode_mostly_changes": ["O13–H23", "O8–H23"], "free_energy_at_25_C_kJ_per_mol": {"ωB97M-V": -136.0, "PBE0-D3(BJ)": -135.2, "r²SCAN-D4": -147.9, "LC-ωPBE-D3(BJ)": -143.0, "ωB97M-V in C-PCM": -136.0}, "energy_without_thermal_terms_by_ωB97M-V_kJ_per_mol": -223.1, "note": "By ωB97M-V, with the thermal terms, it lies under a neighbouring minimum, and so is no barrier from that side.", "centre": "Si2", "centre's_charge": 1.78, "centre's_neighbours": [{"atoms": "Si2–N5", "group": "NH₂(Si), which leaves", "length_ang": 1.991, "bond_order": 0.46, "charge": -0.95, "hydrogen_bonds_accepted": 0}, {"atoms": "Si2–N1", "group": "NH₃", "length_ang": 1.962, "bond_order": 0.46, "charge": -0.75, "hydrogen_bonds_accepted": 0, "angle_from_the_leaving_atom": 90}, {"atoms": "Si2–N3", "group": "NH₃", "length_ang": 1.941, "bond_order": 0.48, "charge": -0.76, "hydrogen_bonds_accepted": 0, "angle_from_the_leaving_atom": 90}, {"atoms": "Si2–N4", "group": "NH₃", "length_ang": 1.956, "bond_order": 0.47, "charge": -0.75, "hydrogen_bonds_accepted": 0, "angle_from_the_leaving_atom": 171}, {"atoms": "Si2–F10", "group": "F", "length_ang": 1.702, "bond_order": 0.5, "charge": -0.64, "hydrogen_bonds_accepted": 0, "angle_from_the_leaving_atom": 85}, {"atoms": "Si2–O13", "group": "O", "length_ang": 1.653, "bond_order": 0.73, "charge": -1.0, "hydrogen_bonds_accepted": 3, "angle_from_the_leaving_atom": 96}], "other_changing_bonds": [{"atoms": "O8–H23", "length_ang": 1.133, "bond_order": 0.5}, {"atoms": "O13–H23", "length_ang": 1.303, "bond_order": 0.34}], "other_imaginary_modes_counted_as_real_per_cm": ["14i"]}, {"point": "intermediate 6", "what": "an adduct", "molecules": "Si₂H₁₄N₄O₄F⁺ + 3 H₂O", "free_energy_at_25_C_kJ_per_mol": {"ωB97M-V": -129.1, "PBE0-D3(BJ)": -127.8, "r²SCAN-D4": -139.8, "LC-ωPBE-D3(BJ)": -135.4, "ωB97M-V in C-PCM": -130.7}, "energy_without_thermal_terms_by_ωB97M-V_kJ_per_mol": -223.7, "centre": "Si2", "centre's_charge": 1.78, "centre's_neighbours": [{"atoms": "Si2–N5", "group": "NH₂(Si), which leaves", "length_ang": 2.005, "bond_order": 0.45, "charge": -0.95, "hydrogen_bonds_accepted": 0}, {"atoms": "Si2–N1", "group": "NH₃", "length_ang": 1.964, "bond_order": 0.46, "charge": -0.75, "hydrogen_bonds_accepted": 0, "angle_from_the_leaving_atom": 90}, {"atoms": "Si2–N3", "group": "NH₃", "length_ang": 1.942, "bond_order": 0.48, "charge": -0.76, "hydrogen_bonds_accepted": 0, "angle_from_the_leaving_atom": 90}, {"atoms": "Si2–N4", "group": "NH₃", "length_ang": 1.96, "bond_order": 0.46, "charge": -0.75, "hydrogen_bonds_accepted": 0, "angle_from_the_leaving_atom": 170}, {"atoms": "Si2–F10", "group": "F", "length_ang": 1.706, "bond_order": 0.5, "charge": -0.64, "hydrogen_bonds_accepted": 0, "angle_from_the_leaving_atom": 85}, {"atoms": "Si2–O13", "group": "O", "length_ang": 1.643, "bond_order": 0.76, "charge": -1.03, "hydrogen_bonds_accepted": 3, "angle_from_the_leaving_atom": 96}]}, {"point": "saddle 7", "what": "Between the two ends of its descents, Si2–N5 breaks.", "unstable_mode_per_cm": "82i", "that_mode_mostly_changes": ["Si2–N5"], "free_energy_at_25_C_kJ_per_mol": {"ωB97M-V": -105.7, "PBE0-D3(BJ)": -98.8, "r²SCAN-D4": -112.4, "LC-ωPBE-D3(BJ)": -104.1, "ωB97M-V in C-PCM": -107.0}, "energy_without_thermal_terms_by_ωB97M-V_kJ_per_mol": -203.2, "centre": "Si2", "centre's_charge": 1.82, "centre's_neighbours": [{"atoms": "Si2–N5", "group": "NH₂(Si), which leaves", "length_ang": 2.802, "bond_order": 0.11, "charge": -1.03, "hydrogen_bonds_accepted": 0}, {"atoms": "Si2–N1", "group": "NH₃", "length_ang": 1.942, "bond_order": 0.48, "charge": -0.75, "hydrogen_bonds_accepted": 0, "angle_from_the_leaving_atom": 87}, {"atoms": "Si2–N3", "group": "NH₃", "length_ang": 1.935, "bond_order": 0.48, "charge": -0.75, "hydrogen_bonds_accepted": 0, "angle_from_the_leaving_atom": 86}, {"atoms": "Si2–N4", "group": "NH₃", "length_ang": 1.866, "bond_order": 0.53, "charge": -0.79, "hydrogen_bonds_accepted": 0, "angle_from_the_leaving_atom": 169}, {"atoms": "Si2–F10", "group": "F", "length_ang": 1.659, "bond_order": 0.56, "charge": -0.61, "hydrogen_bonds_accepted": 0, "angle_from_the_leaving_atom": 72}, {"atoms": "Si2–O13", "group": "O", "length_ang": 1.6, "bond_order": 0.91, "charge": -1.04, "hydrogen_bonds_accepted": 3, "angle_from_the_leaving_atom": 84}]}, {"point": "the products' complex", "molecules": "SiH₁₁N₃O₂F⁺ + SiH₅NO₃ + 2 H₂O", "free_energy_at_25_C_kJ_per_mol": {"ωB97M-V": -199.5, "PBE0-D3(BJ)": -184.5, "r²SCAN-D4": -195.2, "LC-ωPBE-D3(BJ)": -195.4, "ωB97M-V in C-PCM": -213.5}, "energy_without_thermal_terms_by_ωB97M-V_kJ_per_mol": -293.8, "centre": "Si2", "centre's_charge": 1.83, "centre's_neighbours": [{"atoms": "Si2–N5", "group": "NH₂(Si), which leaves", "length_ang": 6.222, "bond_order": 0, "charge": -1.06, "hydrogen_bonds_accepted": 0}, {"atoms": "Si2–N1", "group": "NH₃", "length_ang": 1.944, "bond_order": 0.47, "charge": -0.76, "hydrogen_bonds_accepted": 0}, {"atoms": "Si2–N3", "group": "NH₃", "length_ang": 1.953, "bond_order": 0.46, "charge": -0.76, "hydrogen_bonds_accepted": 0}, {"atoms": "Si2–N4", "group": "NH₃", "length_ang": 1.958, "bond_order": 0.45, "charge": -0.76, "hydrogen_bonds_accepted": 0}, {"atoms": "Si2–F10", "group": "F", "length_ang": 1.707, "bond_order": 0.5, "charge": -0.65, "hydrogen_bonds_accepted": 0}, {"atoms": "Si2–O12", "group": "OH", "length_ang": 1.731, "bond_order": 0.58, "charge": -0.9, "hydrogen_bonds_accepted": 1}, {"atoms": "Si2–O13", "group": "OH", "length_ang": 1.718, "bond_order": 0.63, "charge": -0.95, "hydrogen_bonds_accepted": 0}]}], "net_reaction": {"about": "That bond's reaction with the neutral reagent, between separate molecules in the continuum with no explicit water, each at 1 mol/L but for water, which is pure. Against eight measured equilibria, ωB97M-V's net reactions are 28 kJ/mol (109%) too favourable for the four in which HF replaces a borate's OH, and 6 (47%) off on average for the rest. Against the NBS tables (Wagman et al., J. Phys. Chem. Ref. Data 11, Suppl. 2, 1982), ωB97M-V in SMD hydrates a lone HF 14 kJ/mol (43%) too weakly, and a water 4 kJ/mol (16%) too strongly, which by itself makes the side with HF too high.", "smiles": "F + N[Si](N)(N)N[Si](O)(O)O >> N[Si](N)(N)F + N[Si](O)(O)O", "free_energy_at_25_C_kJ_per_mol": {"ωB97M-V": -85.6, "PBE0-D3(BJ)": -76.2, "r²SCAN-D4": -85.2, "LC-ωPBE-D3(BJ)": -79.8, "CCSD(T)": -83.1, "ωB97M-V in C-PCM": -86.9}, "energy_without_thermal_terms_by_ωB97M-V_kJ_per_mol": -63.8}, "other_saddles_or_held_points": {"about": "These are the structures' own B3LYP-D4 energies, with no thermal terms, above the reactants' complex. None is on the paths above.", "list": [{"between": ["intermediate 5", "an adduct"], "is_a_saddle": true, "energy_kJ_per_mol": -62.2, "changing_bonds_ang": ["N–H 1.37", "O–H 1.15"]}, {"between": ["the products' complex", "intermediate 5"], "is_a_saddle": true, "energy_kJ_per_mol": -49.4, "changing_bonds_ang": ["Si–N 3.00"]}, {"between": ["the products' complex", "an adduct"], "is_a_saddle": true, "energy_kJ_per_mol": -36.4, "changing_bonds_ang": ["Si–N 2.82"]}, {"between": ["intermediate 1", "an adduct"], "is_a_saddle": true, "energy_kJ_per_mol": -23.1, "changing_bonds_ang": ["N–H 1.10", "O–H 1.18", "O–H 1.56", "O–H 1.25"]}, {"between": ["an adduct", "an adduct"], "is_a_saddle": true, "energy_kJ_per_mol": -14.0, "changing_bonds_ang": ["O–H 1.38", "O–H 1.18", "O–H 1.24", "O–H 1.08"]}, {"between": ["intermediate 4", "an adduct"], "is_a_saddle": true, "energy_kJ_per_mol": -13.1, "changing_bonds_ang": ["N–H 1.22", "O–H 1.30"]}, {"between": ["intermediate 5", "intermediate 3"], "is_a_saddle": true, "energy_kJ_per_mol": -11.7, "changing_bonds_ang": ["N–H 1.59", "O–H 1.13", "O–H 1.06", "O–H 1.30"]}, {"between": ["intermediate 4", "an adduct"], "is_a_saddle": true, "energy_kJ_per_mol": -3.5, "changing_bonds_ang": ["Si–O 2.67"]}, {"between": ["intermediate 1", "an adduct"], "is_a_saddle": true, "energy_kJ_per_mol": 0.3, "changing_bonds_ang": ["N–H 1.40", "O–H 1.17", "O–H 1.25", "O–H 1.14"]}, {"between": ["intermediate 1", "an adduct"], "is_a_saddle": true, "energy_kJ_per_mol": 3.2, "changing_bonds_ang": ["N–H 1.37", "O–H 1.17"]}, {"between": ["an adduct", "an adduct"], "is_a_saddle": true, "energy_kJ_per_mol": 4.2, "changing_bonds_ang": ["Si–O 2.83"]}, {"between": ["intermediate 3", "an adduct"], "is_a_saddle": true, "energy_kJ_per_mol": 10.2, "changing_bonds_ang": ["Si–O 2.84"]}, {"between": ["the reactants' complex", "an adduct"], "is_a_saddle": true, "energy_kJ_per_mol": 35.4, "changing_bonds_ang": ["Si–F 2.36", "F–H 1.15", "O–H 1.20"]}]}, "starts_in_the_search": 27289, "series": ["Si(NH₂)₃ bound to N, in which what changes is the group that leaves", "Si(NH₂)₃–NHSi(OH)₃ with each etchant"], "structures_ang": {"the separate cluster": ["N 1.763 0.544 -0.023", "Si 0.599 -0.499 -0.801", "N 1.104 -2.065 -0.318", "N 0.440 -0.569 -2.503", "N -0.921 0.136 -0.244", "Si -1.335 0.807 1.272", "O -2.406 -0.082 2.153", "O -2.198 2.204 1.144", "O 0.063 1.005 2.107", "H 2.720 0.196 0.034", "H 1.791 1.512 -0.347", "H 1.429 -2.224 0.634", "H 0.610 -2.883 -0.667", "H 1.165 -1.007 -3.067", "H -0.014 0.184 -3.014", "H -1.711 -0.051 -0.864", "H -2.151 -0.990 2.373", "H -1.815 2.913 0.607", "H 0.865 0.871 1.525"], "the reactants' complex": ["N -0.888 0.553 1.433", "Si -0.949 1.535 -0.092", "N -1.438 0.245 -1.270", "N -2.083 2.729 0.177", "N 0.560 2.087 -0.585", "Si 1.881 1.336 -1.434", "O 1.282 -0.071 -2.008", "O 3.198 1.161 -0.504", "O 2.396 2.309 -2.647", "F 0.746 -1.481 1.428", "O 1.887 -2.305 -0.781", "O -2.971 -1.677 -0.050", "O -1.233 -3.221 1.350", "O 2.892 -0.012 1.865", "H -0.213 -0.283 1.390", "H -0.576 1.128 2.229", "H -1.980 0.636 -2.053", "H -2.031 -0.530 -0.846", "H -2.899 2.598 0.772", "H -2.176 3.537 -0.436", "H 0.779 3.025 -0.237", "H 1.560 -0.948 -1.600", "H 3.094 0.741 0.398", "H 1.757 2.592 -3.317", "H -1.804 0.169 1.705", "H 1.440 -2.074 0.075", "H 1.399 -3.066 -1.131", "H -2.381 -2.286 0.467", "H -3.458 -2.247 -0.664", "H -0.584 -0.181 -1.687", "H -0.460 -2.610 1.453", "H -1.519 -3.429 2.252", "H 2.688 0.617 2.573", "H 2.084 -0.578 1.775"], "saddle 1": ["N -0.464 -2.776 0.542", "Si -0.757 -0.998 0.235", "N -1.094 -0.135 1.620", "N -2.423 -1.108 -0.532", "N 0.243 -0.496 -1.027", "Si 1.242 0.891 -1.285", "O 2.784 0.444 -1.550", "O 0.815 1.687 -2.654", "O 1.058 1.911 -0.020", "F 1.406 -1.344 1.614", "O 3.471 -1.573 0.064", "O -1.415 3.093 0.237", "O 2.093 1.058 2.256", "O -2.947 1.477 -1.334", "H -1.209 -3.238 1.082", "H -0.310 -3.336 -0.308", "H -0.387 0.086 2.314", "H -1.929 0.440 1.698", "H -2.721 -0.137 -0.839", "H -3.155 -1.472 0.093", "H 0.288 -1.161 -1.806", "H 0.409 -2.794 1.104", "H -0.094 2.012 -2.727", "H 1.469 1.658 0.861", "H -2.441 -1.693 -1.378", "H 3.442 -2.436 -0.376", "H 3.113 -0.319 -0.997", "H 2.678 -1.556 0.672", "H -1.338 3.997 -0.102", "H -0.502 2.721 0.186", "H 3.058 1.138 2.292", "H 1.905 0.091 2.092", "H -2.423 2.102 -0.769", "H -3.868 1.768 -1.254"], "intermediate 1": ["N 1.902 -0.693 -0.942", "Si 1.074 0.795 -0.620", "N 0.107 0.644 -2.303", "N 2.166 1.112 0.959", "N -0.375 0.854 0.315", "Si -1.969 0.219 0.164", "O -1.952 -1.006 -0.936", "O -2.494 -0.265 1.638", "O -3.078 1.311 -0.335", "F 1.663 2.220 -1.206", "O 1.771 -0.905 2.989", "O 0.052 -2.693 -0.141", "O -1.930 2.816 -2.318", "O -0.647 -2.145 2.436", "H 2.762 -0.912 -0.441", "H 0.786 -2.071 -0.399", "H -0.520 1.454 -2.444", "H 0.739 0.619 -3.109", "H 3.165 1.158 0.733", "H 2.047 0.381 1.691", "H -0.244 1.244 1.249", "H -1.324 -1.743 -0.743", "H -1.927 -0.957 2.059", "H -2.777 1.917 -1.053", "H 1.941 2.009 1.402", "H 1.745 -0.516 3.876", "H 0.894 -1.340 2.875", "H -0.486 -0.192 -2.353", "H -1.622 3.689 -2.026", "H 0.276 -3.555 -0.522", "H -2.447 2.988 -3.121", "H 1.989 -1.017 -1.904", "H -0.388 -2.512 1.555", "H -0.898 -2.907 2.980"], "saddle 2": ["N -1.152 -0.116 0.237", "Si 0.434 -0.893 0.000", "N -0.267 -1.980 -1.428", "N 0.996 -0.226 1.724", "N 1.289 0.266 -1.007", "Si 0.835 1.794 -1.582", "O 2.018 2.937 -1.545", "O -0.453 2.294 -0.692", "O 0.452 1.681 -3.191", "F 1.679 -2.015 0.122", "O -1.518 -0.298 -3.474", "O -0.547 -2.655 1.268", "O 0.412 2.688 1.964", "O -1.120 -1.385 3.617", "H -1.464 -0.006 1.202", "H -1.937 -0.511 -0.280", "H -0.788 -1.416 -2.127", "H 0.487 -2.451 -1.938", "H 0.856 0.797 1.806", "H 1.993 -0.401 1.871", "H 1.168 3.292 2.017", "H 2.386 3.178 -0.682", "H -1.132 -1.868 4.458", "H 0.310 2.495 -3.697", "H 0.115 -3.335 1.467", "H -0.874 0.444 -3.467", "H 0.496 -0.648 2.518", "H 2.175 -0.087 -1.370", "H -0.894 -2.713 -1.086", "H -0.856 -2.331 2.147", "H 0.099 2.753 1.036", "H -2.357 0.102 -3.199", "H -0.911 1.464 -0.311", "H -1.930 -0.850 3.622"], "intermediate 2": ["N 1.649 0.829 -0.185", "Si 1.010 -0.975 0.234", "N 0.746 -0.602 1.965", "N 0.704 -2.906 0.400", "N -0.670 -0.709 -0.298", "Si -1.982 0.126 0.356", "O -2.422 -0.545 1.801", "O -1.727 1.741 0.607", "O -3.183 0.017 -0.767", "F 2.667 -1.353 0.431", "O 0.103 1.995 2.549", "O 1.383 -1.361 -1.667", "O 0.420 0.384 -3.334", "O -0.425 2.458 -1.724", "H 1.912 1.334 0.665", "H 0.961 1.415 -0.678", "H -0.064 -1.070 2.373", "H 1.548 -0.825 2.555", "H 1.414 -3.363 0.981", "H 0.706 -3.389 -0.504", "H -0.899 -1.126 -1.199", "H -2.964 -0.013 2.402", "H 2.487 0.808 -0.773", "H -4.023 0.463 -0.589", "H -0.266 2.024 3.445", "H -1.103 1.962 1.354", "H -0.207 -3.091 0.828", "H -0.332 0.037 -3.839", "H 0.386 1.033 2.403", "H 1.010 -0.705 -2.350", "H 2.319 -1.508 -1.877", "H 0.057 1.134 -2.804", "H -0.963 2.382 -0.903", "H -0.255 3.402 -1.857"], "saddle 3": ["N 0.495 -2.263 0.382", "Si 1.147 -0.655 -0.233", "N 2.162 -0.316 1.384", "N 0.347 -0.970 -1.992", "N -0.219 0.334 0.342", "Si -1.774 -0.117 0.854", "O -2.080 0.297 2.445", "O -1.922 -1.714 0.729", "O -2.859 0.752 -0.066", "F 2.571 -1.363 -0.869", "O 0.318 -0.598 3.682", "O 1.893 0.954 -0.955", "O 0.409 2.655 -2.150", "O -1.778 1.135 -2.555", "H 0.867 -2.538 1.293", "H -0.832 -2.109 0.556", "H 1.565 -0.401 2.227", "H 2.961 -0.947 1.499", "H 1.052 -1.021 -2.733", "H -0.175 -1.851 -2.039", "H -0.022 1.331 0.427", "H -2.251 1.229 2.646", "H 0.707 -3.043 -0.245", "H -3.801 0.722 0.158", "H 0.530 -0.115 4.494", "H -0.540 -0.228 3.382", "H -0.324 -0.233 -2.257", "H -0.449 2.182 -2.319", "H 2.540 0.636 1.394", "H 1.299 1.654 -1.421", "H 2.699 0.836 -1.484", "H 0.185 3.409 -1.583", "H -2.411 1.314 -3.266", "H -2.307 1.042 -1.727"], "intermediate 3": ["N 1.456 0.757 -0.180", "Si 1.072 -1.078 0.201", "N 1.109 -0.702 2.091", "N 0.894 -2.974 0.599", "N -0.673 -0.897 0.027", "Si -1.755 0.429 -0.089", "O -3.167 0.087 0.726", "O -1.063 1.796 0.344", "O -2.279 0.441 -1.683", "F 2.750 -1.339 0.256", "O 0.059 1.936 2.718", "O 1.238 -1.535 -1.616", "O -0.376 -0.551 -3.326", "O -1.029 3.881 -1.289", "H 2.234 1.121 0.377", "H 0.618 1.359 -0.002", "H 0.494 -1.332 2.617", "H 2.045 -0.803 2.498", "H 1.741 -3.358 1.031", "H 0.738 -3.516 -0.257", "H -1.159 -1.783 -0.119", "H -3.108 0.065 1.693", "H 1.721 0.893 -1.160", "H -2.881 1.147 -1.962", "H -0.612 1.879 3.414", "H -0.451 1.941 1.851", "H 0.113 -3.195 1.225", "H -1.110 -0.130 -2.807", "H 0.777 0.255 2.339", "H 0.594 -1.131 -2.316", "H 2.131 -1.602 -1.993", "H 0.034 0.169 -3.830", "H -1.058 3.105 -0.655", "H -1.100 4.664 -0.725"], "saddle 4": ["N 0.248 -1.465 0.544", "Si 0.933 0.202 -0.161", "N 1.761 1.790 -0.936", "N 1.729 0.656 1.572", "N -0.543 1.107 0.238", "Si -2.143 0.672 0.633", "O -2.277 0.614 2.310", "O -2.554 -0.750 0.021", "O -3.080 1.947 0.120", "F 2.403 -0.613 -0.471", "O 2.022 -1.779 -3.348", "O 0.404 -0.281 -1.805", "O -1.864 -0.965 -2.305", "O -0.097 -0.629 3.452", "H 0.334 -1.574 1.561", "H -0.762 -1.555 0.336", "H 1.822 2.606 -0.318", "H 2.715 1.598 -1.260", "H 2.696 0.333 1.671", "H 1.735 1.665 1.752", "H -0.378 2.105 0.370", "H -3.108 0.264 2.667", "H 0.722 -2.265 0.117", "H -3.991 1.994 0.445", "H 2.531 -2.438 -2.850", "H 1.523 -2.296 -4.001", "H 1.185 0.246 2.354", "H -2.271 -0.880 -1.268", "H 1.228 2.092 -1.757", "H -0.674 -0.572 -2.081", "H 1.025 -0.853 -2.330", "H -2.322 -0.311 -2.854", "H -0.026 -0.499 4.409", "H -0.924 -0.167 3.176"], "intermediate 4": ["N 0.261 1.860 2.650", "Si 0.857 0.875 1.052", "N 0.572 2.535 0.018", "N 1.630 0.125 -0.571", "N -0.812 0.373 0.653", "Si -1.653 -1.085 0.816", "O -0.543 -2.304 1.003", "O -2.671 -1.024 2.117", "O -2.614 -1.446 -0.465", "F 2.419 1.503 1.401", "O -0.146 1.316 -2.641", "O -1.099 -1.278 -2.750", "O 1.179 -0.559 1.968", "O 0.735 -2.774 -1.404", "H 0.189 1.202 3.432", "H -0.665 2.286 2.552", "H -0.133 3.162 0.416", "H 1.434 3.083 -0.058", "H 1.510 -0.892 -0.618", "H 2.636 0.305 -0.638", "H -0.521 0.412 -2.772", "H 1.194 0.496 -1.429", "H -3.296 -1.755 2.242", "H -2.175 -1.409 -1.349", "H -1.415 1.127 0.322", "H 0.259 2.326 -0.943", "H 0.221 1.569 -3.501", "H 2.097 -0.657 2.252", "H -0.387 -1.883 -2.418", "H -1.415 -1.664 -3.581", "H 0.908 2.597 2.947", "H 0.253 -1.927 1.462", "H 0.923 -3.697 -1.629", "H 0.270 -2.796 -0.535"], "saddle 5": ["N -0.365 -1.033 -1.999", "Si 0.223 -1.479 -0.194", "N -1.507 -0.915 0.479", "N 1.908 -2.051 -0.996", "N 0.871 0.290 -0.011", "Si 1.491 0.876 1.546", "O 2.653 -0.108 2.139", "O 2.172 2.311 1.152", "O 0.273 1.003 2.608", "F -0.427 -3.017 -0.478", "O -0.999 1.920 -0.628", "O 0.782 -1.905 1.368", "O -1.823 2.402 1.798", "O -2.718 0.698 -2.194", "H 0.285 -0.428 -2.512", "H -1.282 -0.548 -2.066", "H -1.771 0.050 0.256", "H -2.263 -1.514 0.132", "H 1.852 -3.033 -1.288", "H 2.664 -2.001 -0.306", "H -2.726 1.095 -3.077", "H 2.331 -1.034 2.147", "H -0.458 -1.889 -2.556", "H -0.524 1.568 2.378", "H -0.603 2.705 -1.032", "H 0.032 1.057 -0.326", "H 2.231 -1.526 -1.817", "H 2.529 2.879 1.852", "H -1.525 -0.990 1.501", "H 0.535 -2.792 1.666", "H 1.594 0.471 -0.719", "H -1.773 3.348 2.003", "H -1.563 2.316 0.821", "H -2.099 1.275 -1.644"], "intermediate 5": ["N 1.944 -0.763 2.936", "Si 1.301 -0.286 1.160", "N 0.464 1.256 1.992", "N 2.324 -1.762 0.426", "N 0.765 0.287 -0.621", "Si -0.149 -0.808 -1.760", "O -1.366 -1.403 -0.956", "O -0.494 0.068 -3.096", "O 1.078 -1.839 -2.163", "F 2.695 0.663 0.977", "O -2.923 1.270 -3.166", "O -3.239 0.391 -0.591", "O -0.065 -1.242 1.416", "O -1.360 2.283 0.005", "H 2.512 -0.022 3.360", "H 1.166 -0.952 3.578", "H -0.201 1.746 1.368", "H -0.085 0.985 2.814", "H 2.120 -2.642 0.912", "H 3.336 -1.612 0.481", "H -2.859 2.237 -3.170", "H 2.101 -1.940 -0.567", "H -1.371 0.534 -3.146", "H 0.889 -2.630 -2.689", "H 1.597 0.666 -1.088", "H 1.143 1.959 2.300", "H -3.217 1.035 -2.254", "H -0.655 -1.379 0.632", "H -3.982 0.087 -0.050", "H 0.145 1.109 -0.508", "H 2.529 -1.606 2.959", "H -2.590 -0.379 -0.678", "H -2.130 1.688 -0.170", "H -1.422 3.001 -0.642"], "saddle 6": ["N 0.211 2.336 -1.049", "Si -0.517 1.033 0.224", "N -1.257 -0.119 1.600", "N -2.338 1.460 -0.349", "N 1.295 0.822 1.021", "Si 2.484 -0.398 0.366", "O 3.970 0.282 0.354", "O 1.993 -0.683 -1.129", "O 2.492 -1.639 1.414", "F -0.690 2.332 1.310", "O 0.116 -2.782 1.709", "O -1.298 0.215 -3.358", "O -0.366 -0.190 -0.879", "O -1.170 -2.685 -0.640", "H 1.182 2.132 -1.309", "H 0.195 3.303 -0.709", "H -2.178 -0.486 1.340", "H -0.691 -0.964 1.783", "H -2.392 2.241 -1.011", "H -2.947 1.724 0.433", "H 1.176 0.666 2.029", "H -2.779 0.662 -0.820", "H 0.877 -0.492 -1.129", "H 1.641 -2.145 1.549", "H 1.732 1.752 0.994", "H -1.383 0.359 2.498", "H -0.349 -2.922 0.840", "H -0.569 0.003 -3.959", "H -0.934 0.042 -2.445", "H -0.030 -3.580 2.239", "H -0.301 2.318 -1.937", "H 4.497 0.287 1.167", "H -0.773 -3.160 -1.385", "H -0.897 -1.724 -0.761"], "intermediate 6": ["N 0.188 2.330 -1.067", "Si -0.527 1.025 0.216", "N -1.251 -0.109 1.616", "N -2.357 1.459 -0.337", "N 1.302 0.832 1.014", "Si 2.485 -0.388 0.377", "O 3.984 0.256 0.391", "O 2.047 -0.633 -1.153", "O 2.446 -1.657 1.383", "F -0.686 2.335 1.297", "O 0.088 -2.794 1.711", "O -1.288 0.220 -3.333", "O -0.378 -0.197 -0.871", "O -1.152 -2.674 -0.648", "H 1.166 2.146 -1.314", "H 0.144 3.302 -0.744", "H -2.181 -0.468 1.375", "H -0.690 -0.958 1.792", "H -2.414 2.218 -1.024", "H -2.950 1.755 0.446", "H 1.185 0.692 2.025", "H -2.812 0.651 -0.775", "H 0.995 -0.496 -1.188", "H 1.587 -2.151 1.522", "H 1.733 1.764 0.970", "H -1.356 0.375 2.513", "H -0.370 -2.924 0.834", "H -0.562 -0.004 -3.932", "H -0.929 0.040 -2.416", "H -0.025 -3.613 2.215", "H -0.316 2.282 -1.960", "H 4.505 0.237 1.208", "H -0.736 -3.144 -1.386", "H -0.875 -1.705 -0.755"], "saddle 7": ["N 0.112 2.074 -0.479", "Si -0.643 0.669 0.628", "N -1.226 -0.575 1.990", "N -2.388 1.161 0.183", "N 1.929 0.282 1.671", "Si 2.759 -0.913 0.753", "O 4.385 -0.763 0.942", "O 2.381 -0.671 -0.824", "O 2.313 -2.398 1.281", "F -0.426 1.732 1.883", "O -2.483 1.785 -2.577", "O -0.819 -0.324 -2.975", "O -0.216 -0.482 -0.396", "O -0.091 -3.033 0.213", "H 1.130 2.116 -0.365", "H -0.236 3.016 -0.268", "H -1.754 -1.363 1.601", "H -0.413 -0.988 2.462", "H -2.481 1.433 -0.827", "H -2.732 1.955 0.738", "H 1.791 0.091 2.663", "H -3.064 0.401 0.324", "H 1.386 -0.568 -0.882", "H 1.447 -2.740 0.931", "H 2.251 1.246 1.577", "H -1.800 -0.152 2.727", "H -3.340 1.619 -2.998", "H 0.005 -0.123 -3.443", "H -0.561 -0.401 -2.009", "H -1.903 1.029 -2.852", "H -0.053 1.899 -1.476", "H 4.969 -1.390 0.489", "H -0.010 -3.548 -0.603", "H -0.214 -2.078 -0.082"], "the products' complex": ["N -0.052 -0.963 -1.149", "Si -1.085 -1.549 0.391", "N -2.651 -0.867 -0.555", "N 0.564 -2.283 1.151", "N 4.170 1.763 0.757", "Si 2.628 1.213 0.322", "O 2.194 2.089 -0.992", "O 1.506 1.304 1.506", "O 2.675 -0.417 -0.021", "F -1.311 -3.030 -0.427", "O -0.384 1.866 -1.835", "O -0.757 -0.008 1.108", "O -2.014 -2.050 1.747", "O -2.683 2.144 -0.363", "H -0.555 2.163 -2.741", "H -0.204 -1.580 -1.951", "H -3.506 -1.252 -0.144", "H -2.728 0.160 -0.491", "H 1.417 -1.759 0.908", "H 0.497 -2.275 2.172", "H -2.408 -2.927 1.654", "H 0.962 -0.952 -0.978", "H -0.278 -0.001 -1.457", "H -2.678 -1.111 -1.549", "H 0.721 -3.256 0.874", "H -3.389 2.713 -0.708", "H 1.246 2.070 -1.274", "H 0.651 0.806 1.367", "H 4.690 1.319 1.510", "H -1.250 0.124 1.929", "H -1.203 2.073 -1.322", "H 4.410 2.748 0.674", "H 3.337 -0.726 -0.658", "H -2.531 2.453 0.544"]}, "run_times": ["search by a learned potential (OrbMol-v2) plus a model of solvation, 3 runs (34 atoms): 742 to 995 s each on 32 vCPUs (AMD EPYC, Intel Xeon).", "convergence of saddles, with the descents to their ends, by B3LYP-D4 in C-PCM water, in PySCF, 32 runs (34 atoms): 490 to 2,025 s each on 16 vCPUs (AMD EPYC, Intel Xeon).", "relaxation of the lowest candidates by B3LYP-D4 in C-PCM water, in PySCF, 14 runs (34 atoms): 68 to 851 s each on 16 vCPUs (AMD EPYC, Intel Xeon).", "vibrations by B3LYP-D4 in C-PCM water, in PySCF, 15 runs (34 atoms): 911 to 2,328 s each on 32 vCPUs (AMD EPYC, Intel Xeon).", "def2-TZVPD single points in PySCF, in four functionals in SMD water, and in ωB97M-V also in C-PCM and a vacuum, 25 runs (34 atoms): 726 to 1,197 s each on 8 vCPUs (AMD EPYC, Intel Xeon).", "search by a learned potential (OrbMol-v2) plus a model of solvation, 4 runs (11 to 19 atoms): 122 to 392 s each on 16 vCPUs (AMD EPYC, Intel Xeon).", "relaxation of the lowest candidates by B3LYP-D4 in C-PCM water, in PySCF (19 atoms): 229 s on 8 vCPUs (Intel Xeon).", "vibrations by B3LYP-D4 in C-PCM water, in PySCF (19 atoms): 311 s on 16 vCPUs (AMD EPYC).", "relaxation of the lowest candidates by B3LYP-D4 in C-PCM water, in PySCF, 8 runs (2 to 15 atoms): 12 to 165 s each on 4 vCPUs (AMD EPYC, Intel Xeon).", "vibrations by B3LYP-D4 in C-PCM water, in PySCF, 4 runs (2 to 15 atoms): 7 to 311 s each on 4 vCPUs (AMD EPYC).", "search by a learned potential (OrbMol-v2) plus a model of solvation, 2 runs (2 to 10 atoms): 11 to 237 s each on 4 vCPUs (AMD EPYC).", "def2-TZVPD single points in PySCF, in four functionals in SMD water, and in ωB97M-V also in C-PCM and a vacuum, 5 runs (2 to 19 atoms): 11 to 401 s each on 4 vCPUs (AMD EPYC)."]}